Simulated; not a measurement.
{"formula": "Ir2ZnAl8", "space_group": "C2/m", "property": "orbital make-up of the electronic states", "method": {"name": "r²SCAN, with Löwdin's projections of the states", "program": "our DFT code", "known_error": "In our tests on 61 crystals, our DFT code and VASP agreed within 0.05 eV on a centre and 1 point on a share nine times in ten, but another choice of orbitals often changes a share by 10 to 60% of itself, and typically moves a centre by 0.1 eV, or by 0.3 for an early metal's d and 0.7 for a metal's p."}, "notes": ["Our DFT code projects the states on free atoms' orbitals, made orthogonal by Löwdin's method, and our own script averages over energy, so counts and shares are approximate.", "A shell's centre is the mean energy of the middle 80% of its filled states, over all its element's atoms, and its marks are the means around their 10% and 90% points. Its count includes its share of the bonds, so a formally empty shell has one too.", "In our tests against measurement (in arXiv:1505.05245 and arXiv:2007.11150), r²SCAN put the d states of Zn and Cd 1.6 to 3.2 eV too high.", "Energies are from the Fermi level, and states are counted down to −12 eV, or −17 for Zn 3d and Al 3p. A shell may have gaps between its marks, so its centre is a mean and needn't be a level. Weight in a distant band can pull a mark far out, and the centre too.", "Densities of states are of both spins, and are converged to about 5%, except beside narrow peaks and in dips. Those at the Fermi level are averaged over about 0.1 eV, so beside a steep edge they take in its tail.", "The rest of the states lies in shells that aren't named, such as most elements' outer s, or in no orbital, as between the atoms. Most metals' empty p shells aren't projected on, so their neighbours' counts and shares take in part of that weight.", "These states are calculated without spin–orbit coupling, which would split Ir 5d."], "structure": {"cell": {"a": 6.91, "b": 13.967, "c": 4.716, "beta": 132.16}, "sites": [["Ir", "4g", 0, 0.3408, 0], ["Zn", "2a", 0, 0, 0], ["Al", "4h", 0, 0.1021, 0.5], ["Al", "4i", 0.438, 0, 0.6899], ["Al", "8j", 0.2463, 0.3175, 0.7513]], "relaxed_in": "r²SCAN", "starting_structure": "a calculated one from the Alexandria database"}, "values": {"filled_shells": {"Ir 5d": {"electrons_per_atom": 8.2, "centre_eV": -3.49, "lower_mark_eV": -5.5, "upper_mark_eV": -1.7}, "Zn 3d": {"electrons_per_atom": 9.9, "centre_eV": -7.89, "lower_mark_eV": -8.1, "upper_mark_eV": -7.4}, "Al 3p": {"electrons_per_atom": 2.2, "centre_eV": -4.21, "lower_mark_eV": -8.6, "upper_mark_eV": -0.9}}, "states_at_the_fermi_level_per_eV_per_atom": 0.22, "mean_states_per_eV_per_atom_in_ranges_from_the_fermi_level": {"−1.5 to 0 eV": 0.36, "−0.3 to 0 eV": 0.21, "0 to 0.3 eV": 0.19, "0 to 1.5 eV": 0.2}, "shares_at_the_fermi_level_percent": {"Al 3p": 62, "Ir 5d": 14, "Zn 3d": 1, "the rest": 24}, "states_at_the_fermi_level_per_eV_per_atom_of_its_element": {"Ir 5d": 0.16, "Zn 3d": 0.015, "Al 3p": 0.19}}, "ground_state": {"method": "r²SCAN", "program": "our DFT code", "energy_above_hull_meV_per_atom": 41, "magnetic_order": "none"}, "notes_on_the_results": {"notes": ["Within 1.5 eV of the Fermi level the density of states, per eV and atom and averaged over about 0.1 eV, is highest (0.50) at −1.10 eV. Within 1.5 eV of the Fermi level it is lowest (0.16) at +0.35 eV."]}, "run_times": {"this_property": ["Our DFT code, r²SCAN single point with density of states (11 atoms, 8×8×8 k-mesh, 15×15×15 k-mesh for the density of states): 41 s on 16 vCPUs (AMD EPYC)."]}}